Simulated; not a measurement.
{"formula": "Tl2IrBr2F4", "space_group": "C2/m", "property": "relaxed structure and formation energy", "method": {"name": "r²SCAN+rVV10", "program": "Our DFT code, and our DFT code for spin–orbit coupling, in r²SCAN's locally collinear form", "known_error": "On layered crystals in our tests, it missed measured formation enthalpies by 0.08 eV per atom and volumes by 1.9% on average; but in 131 F-rich crystals, r²SCAN+rVV10, mostly without a U, made every volume smaller than the measured one, by 6% on average. Its competing phases and elements may have used any of our builds. Put on one zero, their energies agreed within 0.13 meV per atom in nine of ten, but about one magnetic run in fifty ended in another state."}, "notes": ["The values with spin–orbit coupling rest on a further run, with no atom moved and the spins started along c. All the others leave it out. In our tests on six compounds, our DFT code and VASP differed by 0.01 eV per atom on average in the coupling's effect on the formation energy.", "The hull is built from a list of measured and predicted phases of these elements, in the same method. Most of those were relaxed by a learned potential and then loosely by DFT, which in a few left the potential's cell as it was.", "In our tests the cohesive energies of 22 transition metals missed by 0.4 eV per atom on average, and a compound carries its elements' errors in proportion.", "Without spin–orbit coupling, which lowers free atoms of Tl, Pb, Bi and Po, the cohesive energy is too high.", "The formation energy is relative to hcp Tl, fcc Ir, solid Br₂ and F₂ molecules.", "Our list of phases has no other structure of this formula, so none was compared.", "Without a U, the gap in r²SCAN+rVV10 of a compound with moments on an open d shell can be several times too narrow.", "The magnetic orders were compared without spin–orbit coupling, which is strong on Ir, and can change which is lowest.", "r²SCAN+rVV10 can choose the wrong magnetic order, or give one to a crystal that really has none."], "caution": "Some of these results are doubtful; see the notes after them.", "values": {"formation_energy_eV_per_atom": -1.45, "energy_above_hull_meV_per_atom": 44, "cohesive_energy_eV_per_atom": 3.54, "band_gap_eV": 0.45, "gap_is_direct": false, "least_direct_gap_eV": 0.54, "density_g_per_cm3": 7.47, "volume_Å3_per_atom": 20.66, "magnetic_order": "ferromagnetic", "kind_of_order_is_decided_in_this_method": false, "net_moment_μB_per_formula_unit": 1.0, "formation_energy_with_spin_orbit_eV_per_atom": -1.427, "band_gap_with_spin_orbit_eV": 0.48, "dimensions_of_bonding": 2, "is_polar": false, "nearest_neighbours_Å": {"Ir–F": 1.94, "Ir–Br": 2.48, "Tl–F": 2.84}, "neighbours": {"Tl": "6 F (2 at 2.84, 2 at 3.08 and 2 at 3.27 Å) and 4 Br (3 at 3.27 and 1 at 3.30 Å) [2 more F at 3.90 Å]", "Ir": "4 F at 1.94 Å and 2 Br at 2.48 Å [IrF₄Br₂ octahedron, angles 86 to 94°]", "Br": "1 Ir at 2.48 Å and 4 Tl (3 at 3.27 and 1 at 3.30 Å)", "F": "1 Ir at 1.94 Å and 3 Tl (1 at 2.84, 1 at 3.08 and 1 at 3.27 Å)"}, "shortest_distances_of_other_pairs_Å": {"Tl–Tl": 3.62, "Tl–Ir": 3.83}, "lowest_mixture_of_other_formulas": [{"formula": "Tl3F5", "space_group": "Pnma", "share_of_atoms": 0.444, "formation_energy_eV_per_atom": -2.031, "structure_is_from": "Alexandria"}, {"formula": "IrBr3", "space_group": "C2/m", "share_of_atoms": 0.296, "formation_energy_eV_per_atom": -0.386, "structure_is_from": "the Materials Project"}, {"formula": "Tl2IrF6", "space_group": "P-3m1", "share_of_atoms": 0.25, "formation_energy_eV_per_atom": -1.907, "structure_is_from": "OQMD"}, {"formula": "Ir", "share_of_atoms": 0.009}], "energy_above_that_mixture_meV_per_atom": 44}, "structure": {"cell": {"a": 11.644, "b": 6.371, "c": 5.015, "beta": 91.93}, "sites": [["Tl", "4i", 0.3707, 0, 0.2901], ["Ir", "2a", 0, 0, 0], ["Br", "4i", 0.1878, 0, 0.78], ["F", "8j", 0.0589, 0.2229, 0.2291]], "relaxed_in": "r²SCAN+rVV10", "before_relaxation": {"source": "a calculated one from the Alexandria database", "space_group": "C2/m", "cell": {"a": 12.094, "b": 6.391, "c": 5.489, "beta": 91.16}, "sites": [["Tl", "4i", 0.3646, 0, 0.3204], ["Ir", "2a", 0, 0, 0], ["Br", "4i", 0.1896, 0, 0.8266], ["F", "8j", 0.0457, 0.2241, 0.226]]}}, "notes_on_the_results": {"notes": ["DFT reaches this structure both by itself and after a learned potential has taken the relaxation's first steps. No distortion of lower symmetry was looked for, except any that an order of spins or orbitals brings, so the crystal may be unstable against one.", "The lowest orders that were compared lie within 1 meV per magnetic atom of each other, so in this method the crystal would order only below about 10 K, if at all, unless other pairs of spins couple more strongly.", "Through its 4 Br and 6 F, Tl shares faces with 4 Tl and 2 Ir, edges with 4 Tl, and corners with 2 Tl and 4 Ir. Through its 2 Br and 4 F, Ir shares faces with 4 Tl, and corners with 8 Tl.", "The strongest bonds, judged by their lengths, form layers, and the shortest contact between those is Tl–Br at 3.27 Å.", "The magnetic order is undecided, since the lowest states are too close to rank with confidence.", "The gap depends on the order: in r²SCAN+rVV10 and on the same k-points, another state, with opposed spins and no net moment, has a gap that is 0.10 eV wider.", "The band gap is indirect, from a point near k = (0, 0.6, 0) to Γ. Both edges of the gap belong to the minority spin. The least direct gap within one spin lies at the zone-boundary point k = (1, 0, −0.5). Here k is in the reciprocal axes of the conventional cell.", "Spin–orbit coupling changes the gap by at most a third, and on average narrows the direct gaps by under a third of the least one, so the bands are taken not to be inverted by it.", "Spin–orbit coupling takes its largest spin moment from 0.51 to 0.34 μB.", "The two runs' gaps are 0.48 eV with the coupling and 0.48 eV without it. The gap with the coupling is given as it stands, so its difference from the ground state's own gap includes the change of PAW data. The spins' common axis was held where it started, and another may be lower in energy.", "With spin–orbit coupling, Ir's spin density can point many ways within each atom, and r²SCAN has no unique form for that. The run with it takes the locally collinear form, which follows the spin's direction at each point. The gap and Ir's spin can depend strongly on that choice, and on the code. The projected form, which is our DFT code's default and takes only the spin along one axis, tends to give narrower gaps, and the multicollinear form wider ones. None is known to be the most accurate. We haven't tested this form's energies or densities of states against another code."]}, "run_times": {"relaxation_and_ground_state": ["The learned potential PET-MAD, first guess at the structure, which DFT may not use (9 atoms): 8 s on 4 vCPUs (AMD EPYC).", "Our DFT code, r²SCAN+rVV10 single point, 3 runs (9 atoms): from 8 s (120 k-points, light settings) to 20 s (48 k-points, spin-polarised) on 4 vCPUs (Intel Xeon), summing to 46 s.", "Our DFT code, r²SCAN+rVV10 single point, 17 runs (spin-polarised): from 4 s (9 atoms, 144 k-points, light settings) to 15 s (18 atoms, 64 k-points, light settings) on 16 vCPUs, summing to 2.2 min.", "Our DFT code, r²SCAN+rVV10 relaxation, 6 runs (spin-polarised): from 6 s (9 atoms, 48 k-points, 2 steps) to 35 s (9 atoms, 96 k-points, 7 steps) on 16 vCPUs (Intel Xeon), summing to 1.9 min.", "Our DFT code, r²SCAN+rVV10 single point with band energies, 2 runs (9 atoms, 256 k-points, spin-polarised): 19 s (bands at 230 k-points) and 19 s (bands at 52 k-points) on 16 vCPUs (Intel Xeon).", "Our DFT code, r²SCAN+rVV10 single point with band energies (9 atoms, 72 k-points, bands at 15 k-points, spin-polarised): 66 s on 4 vCPUs (Intel Xeon).", "Our DFT code, r²SCAN+rVV10+SOC single point with band energies (9 atoms, 72 k-points, bands at 15 k-points, with a search for the band edges over many further k-points): 3.7 min on 4 vCPUs (Intel Xeon).", "Together these used 99 vCPU-minutes."]}}